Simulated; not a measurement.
{"formula": "SnGeS3", "space_group": "P2_1/c", "property": "point defect", "of": {"defect": "F on S's site", "site": ["S", "4e", 0.0529, 0.6769, 0.9196]}, "method": {"name": "r²SCAN+rVV10 supercell at one k-point, searched from several starting structures in PBEsol, corrected for its size, and set against HSE06's band edges", "program": "VASP 6.6.1, with our DFT code for the band edges and the permittivity, and pydefect 0.10.1 for the correction"}, "notes": ["Charges from +1 to −1 were calculated, in a supercell of 60 atoms whose images lie 10.1 Å apart. There, at one mean-value k-point, away from Γ, VASP relaxed 13 defect structures with PBEsol, and then, with r²SCAN+rVV10, the best at each charge that the defect held. A relaxation stops, often at its first step in the second functional, once it is predicted to gain under 4 meV more in the first or 8 meV in the second, and that gain is counted. One that runs out of steps may have up to 50 meV left. The size correction (after Kumagai and Oba) uses a static permittivity of 9 to 57 by axis. Of three sites it is on the one that is lowest at a charge of +1, by 0.03 and 0.62 eV in PBEsol. Its other charges were started only there, and on another site its levels may differ.", "Only the nearest neighbours are listed, so longer bonds may be left out.", "The remaining notes are on the crystal's structure and ground state.", "The gap in r²SCAN+rVV10 is typically 20 to 30% too narrow, by our tests."], "caution": "The crystal's structure or ground state is in some doubt; see the notes after the results.", "structure": {"cell": {"a": 7.312, "b": 10.14, "c": 6.849, "beta": 105.2}, "sites": [["Sn", "4e", 0.1234, 0.0802, 0.2743], ["Ge", "4e", 0.3177, 0.7093, 0.4966], ["S", "4e", 0.0529, 0.6769, 0.9196], ["S", "4e", 0.2225, 0.5054, 0.415], ["S", "4e", 0.4907, 0.2159, 0.6873]], "relaxed_in": "r²SCAN+rVV10", "starting_structure": "a measured one from the Crystallography Open Database"}, "values": {"host_band_gap_eV": 2.17, "stable_charges": [1, -1], "transition_levels": [{"charges": "+1/-1", "above_valence_band_eV": 0.91, "below_conduction_band_eV": 1.26}], "formation_energy_with_fermi_level_at_valence_band_top_eV": {"+1": -0.19, "-1": 1.62}, "formation_energy_with_fermi_level_in_mid_gap_eV": 0.54, "growth_for_these_energies": {"favours_the_defect": "most", "chemical_potentials_from_elements_at_0_K_eV": {"F": -3.45, "S": -0.6}, "in_equilibrium_with": ["elemental Ge", "solid GeS₂ from the Materials Project", "solid Sn₆GeF₁₆ (structure by analogy)"]}}, "ground_state": {"method": "r²SCAN+rVV10", "program": "our DFT code", "energy_above_hull_meV_per_atom": 0, "magnetic_order": "none"}, "notes_on_the_results": {"notes": ["Aligned by the mean electrostatic potential, HSE06's valence-band top lies 0.22 eV below r²SCAN+rVV10's, and its conduction-band bottom 0.28 eV above r²SCAN+rVV10's, whose gap is 1.67 eV with the supercell's settings. These values leave out spin–orbit coupling, which hardly changes the ground state's gap. Unless it is said below, a deep level stays put while those edges move, so its depth changes by that edge's shift.", "The level (+1/−1) takes more than one electron at once (negative U), and there the charge 0 lies 0.42 eV higher with its hole self-trapped (and its self-interaction taken out).", "At a charge of +1, it has 1 Ge at 1.80 Å, where S had 1 Ge at 2.20 Å, and lies 0.6 Å off the site. At a charge of −1, it has 2 Sn at 2.14 to 2.49 Å, where S had 1 Ge at 2.20 Å (of which 1 Ge is now 2.69 Å away), and lies 1.2 Å off the site.", "The following capture's numbers are only for information, and aren't settled, since one of its two states is never stable. At a charge of 0 the defect can capture an electron from the conduction-band bottom, which frees 1.68 eV. The atoms then move, by 5.1 amu^½ Å in mass-weighted distance, and give 0.74 eV to phonons, so the emission peaks at 0.95 eV. Of that relaxation, 0.18 eV is the correction for the cell's size, mostly for the ions' polarisation beyond it. The motion and its forces are only those within the cell. By the forces that set off that motion, the phonons' mean energy is 30 meV, and so the Huang–Rhys factor is 25. That makes the band 0.35 eV wide at half its height in the cold, and 0.48 eV at 300 K. The two states' parabolas cross 0.30 eV up, which is the classical barrier to capture without light. Any error in HSE06's gap passes into these energies. This capture is at the level (0/−1), 0.49 eV above the valence-band top and 1.68 eV below the conduction-band bottom. That isn't among the levels above, since the state at a charge of 0 misses being stable by 0.42 eV where it comes nearest. In that state the hole traps itself. 39% of its orbital is on one Ge, with 36% in all on three S nearby. The Ge's 3 bonds to S, of 2.38 to 2.43 Å, shorten by 0.11 Å. The Ge moves 0.37 Å relative to those neighbours.", "With the Fermi level at the valence-band top, the formation energy is 1.14 eV at a charge of 0. By these runs that charge is never stable.", "F₂ is taken as no richer than at 1000 K and 1 bar, and all else is at 0 K. With the Fermi level less than 0.19 eV above the valence-band top, or less than 0.55 eV below the conduction-band bottom, its energy is below zero, so it would form until it had pushed the Fermi level back.", "The remaining notes are on the crystal's structure and ground state.", "Learned potentials relaxed some other structures of this formula and put them higher, and DFT didn't calculate them, so one may still be lower."], "on_the_method": {"known_error": "Twenty donors' levels were 0.15 eV from measured ones on average, but the seven deeper than 0.1 eV were 0.4 off and the worst 1.4; formation energies were 0.5 eV off for Schottky and Frenkel pairs, nearly all in halides, and a like calculation of neutral oxygen vacancies was 0.8 eV off."}}, "run_times": {"this_property": ["Our DFT code, r²SCAN single point (20 atoms, 20 k-points): 8 s on 4 vCPUs (AMD EPYC).", "Our DFT code, r²SCAN single point (20 atoms, 90 k-points): 15 s on 16 vCPUs (AMD EPYC).", "Our DFT code, r²SCAN single point with band energies, 2 runs (20 atoms, 20 k-points): 9 s (bands at 30 k-points) and 16 s (bands at 78 k-points) on 16 vCPUs (AMD EPYC).", "Our DFT code, r²SCAN single point with band energies (20 atoms, 20 k-points, bands at 10 k-points): 10 s on 4 vCPUs (AMD EPYC).", "Our DFT code, HSE06 single point with band energies (20 atoms, 24 k-points, bands at 2 k-points): 2.1 min on 32 vCPUs (AMD EPYC).", "Our DFT code, r²SCAN single point with band energies (20 atoms, 40 k-points, bands at 4 k-points): 20 s on 4 vCPUs (AMD EPYC).", "Our DFT code, r²SCAN DFPT Γ-point phonons, permittivity and Born charges with their ground state (20 atoms, 32 k-points, further k-points of its own for the field's response): 88 s on 16 vCPUs (AMD EPYC).", "Our DFT code, r²SCAN DFPT Γ-point phonons with their ground state (20 atoms, 120 k-points): 2.5 min on 16 vCPUs (AMD EPYC).", "pydefect, finite-size charge corrections, 15 runs: 2 to 6 s each on 4 vCPUs (AMD EPYC), summing to 48 s.", "Its runs, timed or not, include those on the perfect crystal, and any on an element, but not those behind its hull of competing phases."]}}